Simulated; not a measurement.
{"series": "dissociative adsorption, as the crystal changes (reaction: Si₂H₆(g) → SiH₃* + SiH₃*; face: (001)-2×1; cover of the other sites: H; site: the two atoms of one dimer)", "what_changes": "the crystal", "about": "These values are gathered from the members' own records, and the series may have further members that aren't given here. A pair of members is compared in the methods that have both. The methods disagree on it if two put it in opposite orders, each by more than any stated margin, and it's otherwise too close to tell if one is within that margin. Signs are counted likewise. A percentage is null where the mean size is within the margin. Agreement between methods doesn't show that they're right.", "quantities": [{"quantity": "the barrier from the lowest earlier minimum on the surface to the saddle, in eV", "methods_and_checks": [{"for": ["3C-SiC, at the two atoms of one dimer (bare Si and bare Si)", "Si₀.₅Ge₀.₅, at the two atoms of one dimer (bare Si and bare Si)"], "about": "Plane-wave PAW DFT on slabs in the DFT code, with no zero-point terms. A learned potential proposed the structures, r²SCAN+rVV10 converged them, and any other method is a single point on those. This sort of step missed our check against measurements. Against 3 measured activation energies of hydrides' and HCl's sticking on Si(001) and Ge(001), with zero-point terms added and the lowest of our mechanisms for each, r²SCAN+rVV10 was off by 0.33 eV on average (98% of their mean size), and too low in each. On the same structures the error was 0.26 eV (77%) in HSE06-D3(BJ), 0.21 eV (62%) in rev-vdW-DF2, 0.19 eV (57%) in RPBE. An apparent activation energy of sticking is only a rough measure of the saddle's energy from the gas. RPBE has no dispersion term, so can put a state that dispersion binds, as it does a large adsorbed molecule, far too high. The methods' agreement is therefore also counted without it."}, {"for": ["Ge, at the two atoms of one dimer (bare Ge and bare Ge)", "Si, at the two atoms of one dimer (bare Si and bare Si)", "Si₀.₂₅Ge₀.₇₅, at the two atoms of one dimer (bare Si and bare Si)", "Si₀.₇₅Ge₀.₂₅, at the two atoms of one dimer (bare Si and bare Si)"], "about": "Plane-wave PAW DFT on slabs in the DFT code, with no zero-point terms. A learned potential proposed the structures, r²SCAN+rVV10 converged them, and any other method is a single point on those. This sort of step missed our check against measurements. Against 3 measured activation energies of hydrides' and HCl's sticking on Si(001) and Ge(001), with zero-point terms added and the lowest of our mechanisms for each, r²SCAN+rVV10 was off by 0.33 eV on average (98% of their mean size), and too low in each. On the same structures the error was 0.26 eV (77%) in HSE06-D3(BJ), 0.21 eV (62%) in rev-vdW-DF2, 0.19 eV (57%) in RPBE. An apparent activation energy of sticking is only a rough measure of the saddle's energy from the gas. RPBE has no dispersion term, so can put a state that dispersion binds, as it does a large adsorbed molecule, far too high. The methods' agreement is therefore also counted without it. A value “on a cluster” is a hybrid's on the slab, corrected to the named method on a cluster that is cut from it, and so isn't independent of that hybrid's."}], "members": [{"member": "3C-SiC, at the two atoms of one dimer (bare Si and bare Si)", "note": "No path was found."}, {"member": "Ge, at the two atoms of one dimer (bare Ge and bare Ge)", "r²SCAN+rVV10": 0.34, "HSE06-D3(BJ)": 0.29, "rev-vdW-DF2": 0.38, "RPBE": 0.62, "ωB97M-V on a cluster": 0.34}, {"member": "Si, at the two atoms of one dimer (bare Si and bare Si)", "r²SCAN+rVV10": 0.53, "CCSD(T) on a cluster": 0.74, "HSE06-D3(BJ)": 0.59, "rev-vdW-DF2": 0.53, "RPBE": 0.53, "ωB97M-V on a cluster": 0.77}, {"member": "Si₀.₂₅Ge₀.₇₅, at the two atoms of one dimer (bare Si and bare Si)", "r²SCAN+rVV10": 0.53, "HSE06-D3(BJ)": 0.58, "rev-vdW-DF2": 0.56, "RPBE": 0.56, "ωB97M-V on a cluster": 0.74}, {"member": "Si₀.₅Ge₀.₅, at the two atoms of one dimer (bare Si and bare Si)", "r²SCAN+rVV10": 0.44, "HSE06-D3(BJ)": 0.39, "rev-vdW-DF2": 0.44, "RPBE": 0.52, "ωB97M-V": 0.47}, {"member": "Si₀.₇₅Ge₀.₂₅, at the two atoms of one dimer (bare Si and bare Si)", "r²SCAN+rVV10": 0.42, "CCSD(T) on a cluster": 0.47, "HSE06-D3(BJ)": 0.36, "rev-vdW-DF2": 0.39, "RPBE": 0.67, "ωB97M-V on a cluster": 0.42}], "agreement": {"margin": 0.03, "all methods but RPBE and ωB97M-V on a cluster and CCSD(T) on a cluster": {"on_each_member's_sign": {"agree": 5, "disagree": 0}, "on_each_pair's_order": {"agree": 7, "disagree": 0, "too_close_to_tell": 3}}, "all methods": {"on_each_member's_sign": {"agree": 5, "disagree": 0}, "on_each_pair's_order": {"agree": 1, "disagree": 6, "too_close_to_tell": 3}}, "HSE06-D3(BJ) against r²SCAN+rVV10": {"on_each_member's_sign": {"agree": 5, "disagree": 0}, "on_each_pair's_order": {"agree": 8, "disagree": 0, "too_close_to_tell": 2}, "mean_difference": -0.01, "mean_absolute_difference_as_percent_of_the_mean_size": 11.9, "mean_absolute_difference_in_changes_between_members_as_percent_of_their_mean_size": 69.4}, "rev-vdW-DF2 against r²SCAN+rVV10": {"on_each_member's_sign": {"agree": 5, "disagree": 0}, "on_each_pair's_order": {"agree": 7, "disagree": 0, "too_close_to_tell": 3}, "mean_difference": 0.008, "mean_absolute_difference_as_percent_of_the_mean_size": 4.4, "mean_absolute_difference_in_changes_between_members_as_percent_of_their_mean_size": 34.7}, "RPBE against r²SCAN+rVV10": {"on_each_member's_sign": {"agree": 5, "disagree": 0}, "on_each_pair's_order": {"agree": 2, "disagree": 5, "too_close_to_tell": 3}, "mean_difference": 0.128, "mean_absolute_difference_as_percent_of_the_mean_size": 28.3, "mean_absolute_difference_in_changes_between_members_as_percent_of_their_mean_size": 159.2}, "ωB97M-V on a cluster against r²SCAN+rVV10": {"on_each_member's_sign": {"agree": 4, "disagree": 0}, "on_each_pair's_order": {"agree": 5, "disagree": 0, "too_close_to_tell": 1}, "mean_difference": 0.112, "mean_absolute_difference_as_percent_of_the_mean_size": 24.7, "mean_absolute_difference_in_changes_between_members_as_percent_of_their_mean_size": 136.8}, "CCSD(T) on a cluster against r²SCAN+rVV10": {"on_each_member's_sign": {"agree": 2, "disagree": 0}, "on_each_pair's_order": {"agree": 1, "disagree": 0}, "mean_difference": 0.13, "mean_absolute_difference_as_percent_of_the_mean_size": 27.4, "mean_absolute_difference_in_changes_between_members_as_percent_of_their_mean_size": 145.5}}}, {"quantity": "the largest rise on the whole way from the reactants to the products, any desorption included, in eV", "methods_and_checks": [{"for": ["3C-SiC, at the two atoms of one dimer (bare Si and bare Si)", "Si₀.₅Ge₀.₅, at the two atoms of one dimer (bare Si and bare Si)"], "about": "Plane-wave PAW DFT on slabs in the DFT code, with no zero-point terms. A learned potential proposed the structures, r²SCAN+rVV10 converged them, and any other method is a single point on those. This sort of step missed our check against measurements. Against 3 measured activation energies of hydrides' and HCl's sticking on Si(001) and Ge(001), with zero-point terms added and the lowest of our mechanisms for each, r²SCAN+rVV10 was off by 0.33 eV on average (98% of their mean size), and too low in each. On the same structures the error was 0.26 eV (77%) in HSE06-D3(BJ), 0.21 eV (62%) in rev-vdW-DF2, 0.19 eV (57%) in RPBE. An apparent activation energy of sticking is only a rough measure of the saddle's energy from the gas. RPBE has no dispersion term, so can put a state that dispersion binds, as it does a large adsorbed molecule, far too high. The methods' agreement is therefore also counted without it."}, {"for": ["Ge, at the two atoms of one dimer (bare Ge and bare Ge)", "Si, at the two atoms of one dimer (bare Si and bare Si)", "Si₀.₂₅Ge₀.₇₅, at the two atoms of one dimer (bare Si and bare Si)", "Si₀.₇₅Ge₀.₂₅, at the two atoms of one dimer (bare Si and bare Si)"], "about": "Plane-wave PAW DFT on slabs in the DFT code, with no zero-point terms. A learned potential proposed the structures, r²SCAN+rVV10 converged them, and any other method is a single point on those. This sort of step missed our check against measurements. Against 3 measured activation energies of hydrides' and HCl's sticking on Si(001) and Ge(001), with zero-point terms added and the lowest of our mechanisms for each, r²SCAN+rVV10 was off by 0.33 eV on average (98% of their mean size), and too low in each. On the same structures the error was 0.26 eV (77%) in HSE06-D3(BJ), 0.21 eV (62%) in rev-vdW-DF2, 0.19 eV (57%) in RPBE. An apparent activation energy of sticking is only a rough measure of the saddle's energy from the gas. RPBE has no dispersion term, so can put a state that dispersion binds, as it does a large adsorbed molecule, far too high. The methods' agreement is therefore also counted without it. A value “on a cluster” is a hybrid's on the slab, corrected to the named method on a cluster that is cut from it, and so isn't independent of that hybrid's."}], "members": [{"member": "3C-SiC, at the two atoms of one dimer (bare Si and bare Si)", "note": "No path was found."}, {"member": "Ge, at the two atoms of one dimer (bare Ge and bare Ge)", "r²SCAN+rVV10": 0.34, "HSE06-D3(BJ)": 0.29, "rev-vdW-DF2": 0.38, "RPBE": 0.81, "ωB97M-V on a cluster": 0.34}, {"member": "Si, at the two atoms of one dimer (bare Si and bare Si)", "r²SCAN+rVV10": 0.53, "CCSD(T) on a cluster": 0.74, "HSE06-D3(BJ)": 0.59, "rev-vdW-DF2": 0.53, "RPBE": 0.67, "ωB97M-V on a cluster": 0.77}, {"member": "Si₀.₂₅Ge₀.₇₅, at the two atoms of one dimer (bare Si and bare Si)", "r²SCAN+rVV10": 0.53, "HSE06-D3(BJ)": 0.58, "rev-vdW-DF2": 0.56, "RPBE": 0.71, "ωB97M-V on a cluster": 0.74}, {"member": "Si₀.₅Ge₀.₅, at the two atoms of one dimer (bare Si and bare Si)", "r²SCAN+rVV10": 0.44, "HSE06-D3(BJ)": 0.39, "rev-vdW-DF2": 0.44, "RPBE": 0.83, "ωB97M-V": 0.47}, {"member": "Si₀.₇₅Ge₀.₂₅, at the two atoms of one dimer (bare Si and bare Si)", "r²SCAN+rVV10": 0.42, "CCSD(T) on a cluster": 0.47, "HSE06-D3(BJ)": 0.36, "rev-vdW-DF2": 0.39, "RPBE": 0.82, "ωB97M-V on a cluster": 0.42}], "agreement": {"margin": 0.03, "all methods but RPBE and ωB97M-V on a cluster and CCSD(T) on a cluster": {"on_each_member's_sign": {"agree": 5, "disagree": 0}, "on_each_pair's_order": {"agree": 7, "disagree": 0, "too_close_to_tell": 3}}, "all methods": {"on_each_member's_sign": {"agree": 5, "disagree": 0}, "on_each_pair's_order": {"agree": 0, "disagree": 6, "too_close_to_tell": 4}}, "HSE06-D3(BJ) against r²SCAN+rVV10": {"on_each_member's_sign": {"agree": 5, "disagree": 0}, "on_each_pair's_order": {"agree": 8, "disagree": 0, "too_close_to_tell": 2}, "mean_difference": -0.01, "mean_absolute_difference_as_percent_of_the_mean_size": 11.9, "mean_absolute_difference_in_changes_between_members_as_percent_of_their_mean_size": 69.4}, "rev-vdW-DF2 against r²SCAN+rVV10": {"on_each_member's_sign": {"agree": 5, "disagree": 0}, "on_each_pair's_order": {"agree": 7, "disagree": 0, "too_close_to_tell": 3}, "mean_difference": 0.008, "mean_absolute_difference_as_percent_of_the_mean_size": 4.4, "mean_absolute_difference_in_changes_between_members_as_percent_of_their_mean_size": 34.7}, "RPBE against r²SCAN+rVV10": {"on_each_member's_sign": {"agree": 5, "disagree": 0}, "on_each_pair's_order": {"agree": 0, "disagree": 6, "too_close_to_tell": 4}, "mean_difference": 0.316, "mean_absolute_difference_as_percent_of_the_mean_size": 69.9, "mean_absolute_difference_in_changes_between_members_as_percent_of_their_mean_size": 179.6}, "ωB97M-V on a cluster against r²SCAN+rVV10": {"on_each_member's_sign": {"agree": 4, "disagree": 0}, "on_each_pair's_order": {"agree": 5, "disagree": 0, "too_close_to_tell": 1}, "mean_difference": 0.112, "mean_absolute_difference_as_percent_of_the_mean_size": 24.7, "mean_absolute_difference_in_changes_between_members_as_percent_of_their_mean_size": 136.8}, "CCSD(T) on a cluster against r²SCAN+rVV10": {"on_each_member's_sign": {"agree": 2, "disagree": 0}, "on_each_pair's_order": {"agree": 1, "disagree": 0}, "mean_difference": 0.13, "mean_absolute_difference_as_percent_of_the_mean_size": 27.4, "mean_absolute_difference_in_changes_between_members_as_percent_of_their_mean_size": 145.5}}}, {"quantity": "the saddle's energy from the gas, in eV", "methods_and_checks": [{"for": ["3C-SiC, at the two atoms of one dimer (bare Si and bare Si)", "Si₀.₅Ge₀.₅, at the two atoms of one dimer (bare Si and bare Si)"], "about": "Plane-wave PAW DFT on slabs in the DFT code, with no zero-point terms. A learned potential proposed the structures, r²SCAN+rVV10 converged them, and any other method is a single point on those. This sort of step missed our check against measurements. Against 3 measured activation energies of hydrides' and HCl's sticking on Si(001) and Ge(001), with zero-point terms added and the lowest of our mechanisms for each, r²SCAN+rVV10 was off by 0.33 eV on average (98% of their mean size), and too low in each. On the same structures the error was 0.26 eV (77%) in HSE06-D3(BJ), 0.21 eV (62%) in rev-vdW-DF2, 0.19 eV (57%) in RPBE. An apparent activation energy of sticking is only a rough measure of the saddle's energy from the gas. RPBE has no dispersion term, so can put a state that dispersion binds, as it does a large adsorbed molecule, far too high. The methods' agreement is therefore also counted without it."}, {"for": ["Ge, at the two atoms of one dimer (bare Ge and bare Ge)", "Si, at the two atoms of one dimer (bare Si and bare Si)", "Si₀.₂₅Ge₀.₇₅, at the two atoms of one dimer (bare Si and bare Si)", "Si₀.₇₅Ge₀.₂₅, at the two atoms of one dimer (bare Si and bare Si)"], "about": "Plane-wave PAW DFT on slabs in the DFT code, with no zero-point terms. A learned potential proposed the structures, r²SCAN+rVV10 converged them, and any other method is a single point on those. This sort of step missed our check against measurements. Against 3 measured activation energies of hydrides' and HCl's sticking on Si(001) and Ge(001), with zero-point terms added and the lowest of our mechanisms for each, r²SCAN+rVV10 was off by 0.33 eV on average (98% of their mean size), and too low in each. On the same structures the error was 0.26 eV (77%) in HSE06-D3(BJ), 0.21 eV (62%) in rev-vdW-DF2, 0.19 eV (57%) in RPBE. An apparent activation energy of sticking is only a rough measure of the saddle's energy from the gas. RPBE has no dispersion term, so can put a state that dispersion binds, as it does a large adsorbed molecule, far too high. The methods' agreement is therefore also counted without it. A value “on a cluster” is a hybrid's on the slab, corrected to the named method on a cluster that is cut from it, and so isn't independent of that hybrid's."}], "members": [{"member": "3C-SiC, at the two atoms of one dimer (bare Si and bare Si)", "note": "No path was found."}, {"member": "Ge, at the two atoms of one dimer (bare Ge and bare Ge)", "r²SCAN+rVV10": -0.09, "HSE06-D3(BJ)": -0.3, "rev-vdW-DF2": -0.02, "RPBE": 0.81, "ωB97M-V on a cluster": -0.2}, {"member": "Si, at the two atoms of one dimer (bare Si and bare Si)", "r²SCAN+rVV10": 0.07, "CCSD(T) on a cluster": 0.29, "HSE06-D3(BJ)": -0.05, "rev-vdW-DF2": 0.1, "RPBE": 0.67, "ωB97M-V on a cluster": 0.21}, {"member": "Si₀.₂₅Ge₀.₇₅, at the two atoms of one dimer (bare Si and bare Si)", "r²SCAN+rVV10": 0.09, "HSE06-D3(BJ)": -0.05, "rev-vdW-DF2": 0.16, "RPBE": 0.71, "ωB97M-V on a cluster": 0.17}, {"member": "Si₀.₅Ge₀.₅, at the two atoms of one dimer (bare Si and bare Si)", "r²SCAN+rVV10": 0.0, "HSE06-D3(BJ)": -0.23, "rev-vdW-DF2": 0.01, "RPBE": 0.83, "ωB97M-V": -0.12}, {"member": "Si₀.₇₅Ge₀.₂₅, at the two atoms of one dimer (bare Si and bare Si)", "r²SCAN+rVV10": -0.02, "CCSD(T) on a cluster": 0.04, "HSE06-D3(BJ)": -0.27, "rev-vdW-DF2": -0.02, "RPBE": 0.82, "ωB97M-V on a cluster": -0.14}], "agreement": {"margin": 0.03, "all methods but RPBE and ωB97M-V on a cluster and CCSD(T) on a cluster": {"on_each_member's_sign": {"agree": 0, "disagree": 2, "too_close_to_tell": 3}, "on_each_pair's_order": {"agree": 6, "disagree": 0, "too_close_to_tell": 4}}, "all methods": {"on_each_member's_sign": {"agree": 0, "disagree": 5}, "on_each_pair's_order": {"agree": 0, "disagree": 7, "too_close_to_tell": 3}}, "HSE06-D3(BJ) against r²SCAN+rVV10": {"on_each_member's_sign": {"agree": 1, "disagree": 2, "too_close_to_tell": 2}, "on_each_pair's_order": {"agree": 7, "disagree": 0, "too_close_to_tell": 3}, "mean_difference": -0.19, "mean_absolute_difference_as_percent_of_the_mean_size": 351.9, "mean_absolute_difference_in_changes_between_members_as_percent_of_their_mean_size": 77.8}, "rev-vdW-DF2 against r²SCAN+rVV10": {"on_each_member's_sign": {"agree": 2, "disagree": 0, "too_close_to_tell": 3}, "on_each_pair's_order": {"agree": 6, "disagree": 0, "too_close_to_tell": 4}, "mean_difference": 0.036, "mean_absolute_difference_as_percent_of_the_mean_size": 66.7, "mean_absolute_difference_in_changes_between_members_as_percent_of_their_mean_size": 44.4}, "RPBE against r²SCAN+rVV10": {"on_each_member's_sign": {"agree": 2, "disagree": 1, "too_close_to_tell": 2}, "on_each_pair's_order": {"agree": 0, "disagree": 6, "too_close_to_tell": 4}, "mean_difference": 0.758, "mean_absolute_difference_as_percent_of_the_mean_size": 1403.7, "mean_absolute_difference_in_changes_between_members_as_percent_of_their_mean_size": 182.2}, "ωB97M-V on a cluster against r²SCAN+rVV10": {"on_each_member's_sign": {"agree": 3, "disagree": 0, "too_close_to_tell": 1}, "on_each_pair's_order": {"agree": 5, "disagree": 0, "too_close_to_tell": 1}, "mean_difference": -0.0025, "mean_absolute_difference_as_percent_of_the_mean_size": 166.7, "mean_absolute_difference_in_changes_between_members_as_percent_of_their_mean_size": 154.0}, "CCSD(T) on a cluster against r²SCAN+rVV10": {"on_each_member's_sign": {"agree": 1, "disagree": 0, "too_close_to_tell": 1}, "on_each_pair's_order": {"agree": 1, "disagree": 0}, "mean_difference": 0.14, "mean_absolute_difference_as_percent_of_the_mean_size": 311.1, "mean_absolute_difference_in_changes_between_members_as_percent_of_their_mean_size": 177.8}}}, {"quantity": "the adsorption energy, in eV", "methods_and_checks": [{"for": ["3C-SiC, at the two atoms of one dimer (bare Si and bare Si)", "Si₀.₅Ge₀.₅, at the two atoms of one dimer (bare Si and bare Si)"], "about": "Plane-wave PAW DFT on slabs in the DFT code, with no zero-point terms. A learned potential proposed the structures, r²SCAN+rVV10 converged them, and any other method is a single point on those. This sort of step missed our check against measurements. Against 3 measured activation energies of hydrides' and HCl's sticking on Si(001) and Ge(001), with zero-point terms added and the lowest of our mechanisms for each, r²SCAN+rVV10 was off by 0.33 eV on average (98% of their mean size), and too low in each. On the same structures the error was 0.26 eV (77%) in HSE06-D3(BJ), 0.21 eV (62%) in rev-vdW-DF2, 0.19 eV (57%) in RPBE. An apparent activation energy of sticking is only a rough measure of the saddle's energy from the gas. RPBE has no dispersion term, so can put a state that dispersion binds, as it does a large adsorbed molecule, far too high. The methods' agreement is therefore also counted without it."}, {"for": ["Ge, at the two atoms of one dimer (bare Ge and bare Ge)", "Si, at the two atoms of one dimer (bare Si and bare Si)", "Si₀.₂₅Ge₀.₇₅, at the two atoms of one dimer (bare Si and bare Si)", "Si₀.₇₅Ge₀.₂₅, at the two atoms of one dimer (bare Si and bare Si)"], "about": "Plane-wave PAW DFT on slabs in the DFT code, with no zero-point terms. A learned potential proposed the structures, r²SCAN+rVV10 converged them, and any other method is a single point on those. This sort of step missed our check against measurements. Against 3 measured activation energies of hydrides' and HCl's sticking on Si(001) and Ge(001), with zero-point terms added and the lowest of our mechanisms for each, r²SCAN+rVV10 was off by 0.33 eV on average (98% of their mean size), and too low in each. On the same structures the error was 0.26 eV (77%) in HSE06-D3(BJ), 0.21 eV (62%) in rev-vdW-DF2, 0.19 eV (57%) in RPBE. An apparent activation energy of sticking is only a rough measure of the saddle's energy from the gas. RPBE has no dispersion term, so can put a state that dispersion binds, as it does a large adsorbed molecule, far too high. The methods' agreement is therefore also counted without it. A value “on a cluster” is a hybrid's on the slab, corrected to the named method on a cluster that is cut from it, and so isn't independent of that hybrid's."}], "members": [{"member": "3C-SiC, at the two atoms of one dimer (bare Si and bare Si)", "r²SCAN+rVV10": -0.65, "HSE06-D3(BJ)": -0.89, "rev-vdW-DF2": -0.59, "RPBE": 0.08}, {"member": "Ge, at the two atoms of one dimer (bare Ge and bare Ge)", "r²SCAN+rVV10": -0.43, "HSE06-D3(BJ)": -0.58, "rev-vdW-DF2": -0.39, "RPBE": 0.19, "ωB97M-V on a cluster": -0.53}, {"member": "Si, at the two atoms of one dimer (bare Si and bare Si)", "r²SCAN+rVV10": -0.46, "CCSD(T) on a cluster": -0.45, "HSE06-D3(BJ)": -0.64, "rev-vdW-DF2": -0.43, "RPBE": 0.14, "ωB97M-V on a cluster": -0.57}, {"member": "Si₀.₂₅Ge₀.₇₅, at the two atoms of one dimer (bare Si and bare Si)", "r²SCAN+rVV10": -0.44, "HSE06-D3(BJ)": -0.63, "rev-vdW-DF2": -0.4, "RPBE": 0.15, "ωB97M-V on a cluster": -0.56}, {"member": "Si₀.₅Ge₀.₅, at the two atoms of one dimer (bare Si and bare Si)", "r²SCAN+rVV10": -0.43, "HSE06-D3(BJ)": -0.63, "rev-vdW-DF2": -0.44, "RPBE": 0.31, "ωB97M-V": -0.58}, {"member": "Si₀.₇₅Ge₀.₂₅, at the two atoms of one dimer (bare Si and bare Si)", "r²SCAN+rVV10": -0.44, "CCSD(T) on a cluster": -0.43, "HSE06-D3(BJ)": -0.63, "rev-vdW-DF2": -0.41, "RPBE": 0.15, "ωB97M-V on a cluster": -0.56}], "agreement": {"margin": 0.03, "all methods but RPBE and ωB97M-V on a cluster and CCSD(T) on a cluster": {"on_each_member's_sign": {"agree": 6, "disagree": 0}, "on_each_pair's_order": {"agree": 5, "disagree": 0, "too_close_to_tell": 10}}, "all methods": {"on_each_member's_sign": {"agree": 0, "disagree": 6}, "on_each_pair's_order": {"agree": 5, "disagree": 2, "too_close_to_tell": 8}}, "HSE06-D3(BJ) against r²SCAN+rVV10": {"on_each_member's_sign": {"agree": 6, "disagree": 0}, "on_each_pair's_order": {"agree": 5, "disagree": 0, "too_close_to_tell": 10}, "mean_difference": -0.192, "mean_absolute_difference_as_percent_of_the_mean_size": 40.4, "mean_absolute_difference_in_changes_between_members_as_percent_of_their_mean_size": 42.9}, "rev-vdW-DF2 against r²SCAN+rVV10": {"on_each_member's_sign": {"agree": 6, "disagree": 0}, "on_each_pair's_order": {"agree": 5, "disagree": 0, "too_close_to_tell": 10}, "mean_difference": 0.0317, "mean_absolute_difference_as_percent_of_the_mean_size": 7.4, "mean_absolute_difference_in_changes_between_members_as_percent_of_their_mean_size": 32.8}, "RPBE against r²SCAN+rVV10": {"on_each_member's_sign": {"agree": 0, "disagree": 6}, "on_each_pair's_order": {"agree": 5, "disagree": 0, "too_close_to_tell": 10}, "mean_difference": 0.645, "mean_absolute_difference_as_percent_of_the_mean_size": 135.8, "mean_absolute_difference_in_changes_between_members_as_percent_of_their_mean_size": 100.0}, "ωB97M-V on a cluster against r²SCAN+rVV10": {"on_each_member's_sign": {"agree": 4, "disagree": 0}, "on_each_pair's_order": {"agree": 0, "disagree": 0, "too_close_to_tell": 6}, "mean_difference": -0.113, "mean_absolute_difference_as_percent_of_the_mean_size": 25.4, "mean_absolute_difference_in_changes_between_members_as_percent_of_their_mean_size": null}, "CCSD(T) on a cluster against r²SCAN+rVV10": {"on_each_member's_sign": {"agree": 2, "disagree": 0}, "on_each_pair's_order": {"agree": 0, "disagree": 0, "too_close_to_tell": 1}, "mean_difference": 0.01, "mean_absolute_difference_as_percent_of_the_mean_size": 2.2, "mean_absolute_difference_in_changes_between_members_as_percent_of_their_mean_size": null}}}, {"quantity": "the reaction energy, in eV", "methods_and_checks": [{"for": ["3C-SiC, at the two atoms of one dimer (bare Si and bare Si)", "Si₀.₅Ge₀.₅, at the two atoms of one dimer (bare Si and bare Si)"], "about": "Plane-wave PAW DFT on slabs in the DFT code, with no zero-point terms. A learned potential proposed the structures, r²SCAN+rVV10 converged them, and any other method is a single point on those. This sort of step missed our check against measurements. Against 3 measured activation energies of hydrides' and HCl's sticking on Si(001) and Ge(001), with zero-point terms added and the lowest of our mechanisms for each, r²SCAN+rVV10 was off by 0.33 eV on average (98% of their mean size), and too low in each. On the same structures the error was 0.26 eV (77%) in HSE06-D3(BJ), 0.21 eV (62%) in rev-vdW-DF2, 0.19 eV (57%) in RPBE. An apparent activation energy of sticking is only a rough measure of the saddle's energy from the gas. RPBE has no dispersion term, so can put a state that dispersion binds, as it does a large adsorbed molecule, far too high. The methods' agreement is therefore also counted without it."}, {"for": ["Ge, at the two atoms of one dimer (bare Ge and bare Ge)", "Si, at the two atoms of one dimer (bare Si and bare Si)", "Si₀.₂₅Ge₀.₇₅, at the two atoms of one dimer (bare Si and bare Si)", "Si₀.₇₅Ge₀.₂₅, at the two atoms of one dimer (bare Si and bare Si)"], "about": "Plane-wave PAW DFT on slabs in the DFT code, with no zero-point terms. A learned potential proposed the structures, r²SCAN+rVV10 converged them, and any other method is a single point on those. This sort of step missed our check against measurements. Against 3 measured activation energies of hydrides' and HCl's sticking on Si(001) and Ge(001), with zero-point terms added and the lowest of our mechanisms for each, r²SCAN+rVV10 was off by 0.33 eV on average (98% of their mean size), and too low in each. On the same structures the error was 0.26 eV (77%) in HSE06-D3(BJ), 0.21 eV (62%) in rev-vdW-DF2, 0.19 eV (57%) in RPBE. An apparent activation energy of sticking is only a rough measure of the saddle's energy from the gas. RPBE has no dispersion term, so can put a state that dispersion binds, as it does a large adsorbed molecule, far too high. The methods' agreement is therefore also counted without it. A value “on a cluster” is a hybrid's on the slab, corrected to the named method on a cluster that is cut from it, and so isn't independent of that hybrid's."}], "members": [{"member": "3C-SiC, at the two atoms of one dimer (bare Si and bare Si)", "r²SCAN+rVV10": -3.04, "HSE06-D3(BJ)": -3.45, "rev-vdW-DF2": -2.76, "RPBE": -1.83}, {"member": "Ge, at the two atoms of one dimer (bare Ge and bare Ge)", "r²SCAN+rVV10": -2.11, "HSE06-D3(BJ)": -2.29, "rev-vdW-DF2": -1.74, "RPBE": -1.19, "ωB97M-V on a cluster": -2.27}, {"member": "Si, at the two atoms of one dimer (bare Si and bare Si)", "r²SCAN+rVV10": -2.69, "CCSD(T) on a cluster": -2.76, "HSE06-D3(BJ)": -2.89, "rev-vdW-DF2": -2.51, "RPBE": -1.9, "ωB97M-V on a cluster": -2.79}, {"member": "Si₀.₂₅Ge₀.₇₅, at the two atoms of one dimer (bare Si and bare Si)", "r²SCAN+rVV10": -2.63, "HSE06-D3(BJ)": -2.82, "rev-vdW-DF2": -2.39, "RPBE": -1.84, "ωB97M-V on a cluster": -2.75}, {"member": "Si₀.₅Ge₀.₅, at the two atoms of one dimer (bare Si and bare Si)", "r²SCAN+rVV10": -2.64, "HSE06-D3(BJ)": -2.82, "rev-vdW-DF2": -2.4, "RPBE": -1.83, "ωB97M-V": -2.77}, {"member": "Si₀.₇₅Ge₀.₂₅, at the two atoms of one dimer (bare Si and bare Si)", "r²SCAN+rVV10": -2.67, "CCSD(T) on a cluster": -2.74, "HSE06-D3(BJ)": -2.87, "rev-vdW-DF2": -2.48, "RPBE": -1.89, "ωB97M-V on a cluster": -2.79}], "agreement": {"margin": 0.03, "all methods but RPBE and ωB97M-V on a cluster and CCSD(T) on a cluster": {"on_each_member's_sign": {"agree": 6, "disagree": 0}, "on_each_pair's_order": {"agree": 12, "disagree": 0, "too_close_to_tell": 3}}, "all methods": {"on_each_member's_sign": {"agree": 6, "disagree": 0}, "on_each_pair's_order": {"agree": 8, "disagree": 2, "too_close_to_tell": 5}}, "HSE06-D3(BJ) against r²SCAN+rVV10": {"on_each_member's_sign": {"agree": 6, "disagree": 0}, "on_each_pair's_order": {"agree": 12, "disagree": 0, "too_close_to_tell": 3}, "mean_difference": -0.227, "mean_absolute_difference_as_percent_of_the_mean_size": 8.6, "mean_absolute_difference_in_changes_between_members_as_percent_of_their_mean_size": 25.1}, "rev-vdW-DF2 against r²SCAN+rVV10": {"on_each_member's_sign": {"agree": 6, "disagree": 0}, "on_each_pair's_order": {"agree": 12, "disagree": 0, "too_close_to_tell": 3}, "mean_difference": 0.25, "mean_absolute_difference_as_percent_of_the_mean_size": 9.5, "mean_absolute_difference_in_changes_between_members_as_percent_of_their_mean_size": 25.1}, "RPBE against r²SCAN+rVV10": {"on_each_member's_sign": {"agree": 6, "disagree": 0}, "on_each_pair's_order": {"agree": 8, "disagree": 2, "too_close_to_tell": 5}, "mean_difference": 0.883, "mean_absolute_difference_as_percent_of_the_mean_size": 33.6, "mean_absolute_difference_in_changes_between_members_as_percent_of_their_mean_size": 52.7}, "ωB97M-V on a cluster against r²SCAN+rVV10": {"on_each_member's_sign": {"agree": 4, "disagree": 0}, "on_each_pair's_order": {"agree": 5, "disagree": 0, "too_close_to_tell": 1}, "mean_difference": -0.125, "mean_absolute_difference_as_percent_of_the_mean_size": 5.0, "mean_absolute_difference_in_changes_between_members_as_percent_of_their_mean_size": 10.1}, "CCSD(T) on a cluster against r²SCAN+rVV10": {"on_each_member's_sign": {"agree": 2, "disagree": 0}, "on_each_pair's_order": {"agree": 0, "disagree": 0, "too_close_to_tell": 1}, "mean_difference": -0.07, "mean_absolute_difference_as_percent_of_the_mean_size": 2.6, "mean_absolute_difference_in_changes_between_members_as_percent_of_their_mean_size": null}}}]}